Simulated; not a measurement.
{"material": "amorphous SiO₂/largely crystalline HfO₂ with an oxide layer of 75% C and 25% Lu", "family": "dipole layers between amorphous silica and largely crystalline hafnia", "design": {"dopant": "Lu", "codopant": "C", "share": 75}, "added_cations_1e14_per_cm2": {"C": 5.44, "Lu": 1.81}, "method": "Learned potentials made this structure. NEP89 quenched the two films, and PET-MAD relaxed them, and then, with every mass set to 25 u, melted the middle of the stack at 5000 K, held it at 3200 K for 4.5 ps, cooled it to 1400 K in 9 ps and then to 100 K, and relaxed it. r²SCAN at 500 eV (PAW, Γ point, dipole correction) then relaxed it for up to 12 steps, towards 0.12 eV/Å. Atoms tagged 0 stayed where the potentials put them, and those tagged 2 moved as one body. The undoped stacks' and crystalline oxides' values were calculated beforehand in the DFT code, with the same PAW files. A threshold shift is the vacuum step of a blank, which is the same stack with a layer of HfO₂, less this stack's. In trials with C alone, no chain of bonds joined the silica to the hafnia in 12 of 16 cells. The shift of such a cell is that of two separate faces with the oxide between them, and not of a bonded gate stack. About half of the carbon was free CO₂.", "check_against_measurements": "This method missed its check: for six elements, differences between mean shifts were 0.32 V off, where 0.25 was allowed and predicting no change gives 0.44. That supports a large change's direction, and not its size. The other quantities are unchecked. No measured shift was compared for C. No measured shift was compared for Lu.", "limits": "There is no silicon channel, gate metal or fixed charge, and the layer was put at the interface by hand. The potentials have no explicit long-range electrostatics. PET-MAD's energies favour large dipoles more than r²SCAN's do, so it probably exaggerates differences between layers. The slab's free faces can set its gap. The melt's height is fixed by an assumed volume for each oxide, which the added thickness mostly repeats.", "note": "This is one small glass. Its step scatters from glass to glass by 0.6 to 1.2 V, depending on the layer, so only the mean of many is a prediction. A state's shares are as the DFT code divides it among the atoms, and another division would give other shares.", "zero_of_the_shifts": "The blank only adds HfO₂ to HfO₂, which should shift nothing, yet its vacuum step lies 0.26 ± 0.05 V from that of the stack with no layer, for an unknown cause. So the zero of these shifts is unsure by about that much, and those from the blank were mostly more negative than the measured ones.", "threshold_shift_of_all_cells_V": {"mean": -0.466, "standard_error": 0.112, "cells": 119, "mean_from_the_stack_with_no_layer": -0.196}, "r2SCAN": {"vacuum_step_hafnia_less_silica_eV": -0.516, "slab_gap_eV": 4.395, "highest_filled_state_shares": {"Si": 0.0, "O": 0.95, "Hf": 0.04, "Lu": 0.01, "C": 0.0}, "lowest_empty_state_shares": {"Si": 0.0, "O": 0.39, "Hf": 0.59, "Lu": 0.0, "C": 0.01}, "threshold_shift_V": 0.12, "largest_force_left_eV_per_angstrom": 0.099, "dopants": {"C": {"effective_coordination_number": 2.47, "oxygen_bond_angstrom": 1.22, "share_of_its_oxygens_on_Si": 0.07, "share_of_its_oxygens_on_Hf": 0.53}, "Lu": {"effective_coordination_number": 5.72, "oxygen_bond_angstrom": 2.24, "share_of_its_oxygens_on_Si": 0.0, "share_of_its_oxygens_on_Hf": 0.91}}, "Si_O_Si_bridges": 46, "oxygens_on_one_Si": 4, "O_O_bonds": 0}, "structure_from_the_learned_potentials": {"cell_angstrom": [10.5, 10.5, 31.0], "elements": "Si O O Si Si Si Si O O Si Si O Si O O O O O O Si O O Si O O O O Si O Si O Si O O O O O O Si O O O Si O Si O Si Si O Si O Si Si O O Si O O O O O O O Si O Si O O O O O O O O O O Hf O O O O O O Hf Hf O Hf Hf Hf Hf O Hf O O Hf Hf Hf O O O O O O Hf Hf O O O O O O O Hf O O Hf O O O O O Hf O Hf O O O O O O O Hf O Hf O Hf Hf O O O Hf O Hf Hf Lu O O C O O O Lu O C O C O O C C O C O O O O O", "tags": "11100111110010101000110110011010100010101011100001110010100110110111010111121121121111111211121121112122112111212211122121112212122112112111221111111111111111111111111", "positions_angstrom": [[2.548, 0.44, 14.233], [4.262, 4.436, 10.741], [1.02, 8.99, 11.7], [3.596, 3.694, 6.653], [5.059, 10.08, 8.473], [7.616, 4.678, 12.23], [1.821, 5.369, 12.959], [2.083, 9.4, 14.047], [1.767, 1.311, 15.307], [2.144, 8.436, 12.728], [6.963, 6.134, 8.24], [6.933, 4.547, 8.531], [0.088, 8.548, 10.44], [4.485, 0.013, 5.263], [6.063, 4.695, 12.714], [4.47, 0.942, 7.777], [2.578, 1.048, 12.736], [0.477, 1.61, 7.92], [4.698, 9.013, 7.325], [1.615, 8.083, 7.112], [3.372, 4.938, 13.163], [9.912, 5.487, 9.385], [4.222, 6.594, 6.606], [8.656, 4.159, 13.355], [7.834, 3.741, 10.896], [10.227, 4.294, 7.262], [6.672, 10.283, 8.64], [4.906, 9.202, 11.38], [4.589, 2.655, 12.673], [5.058, 1.201, 6.26], [9.888, 3.06, 15.492], [3.952, 9.093, 5.862], [10.212, 10.044, 9.735], [4.401, 7.62, 5.325], [2.312, 8.982, 5.903], [0.42, 6.954, 7.04], [1.731, 6.957, 13.208], [8.428, 6.353, 7.538], [4.305, 3.184, 9.683], [5.656, 6.439, 7.348], [1.004, 7.172, 9.923], [4.059, 3.789, 8.201], [3.9, 1.445, 11.878], [3.458, 1.951, 10.383], [7.219, 3.267, 9.464], [4.502, 2.638, 5.809], [7.608, 0.792, 7.741], [0.862, 3.185, 7.737], [8.03, 2.126, 8.612], [7.566, 7.51, 10.974], [3.651, 9.518, 16.461], [0.912, 5.359, 9.963], [9.959, 5.845, 7.779], [2.048, 3.235, 6.637], [9.048, 8.147, 10.819], [10.395, 0.1, 8.174], [6.927, 7.037, 9.567], [1.39, 3.783, 9.164], [3.802, 5.15, 6.005], [4.485, 9.435, 9.822], [4.949, 0.213, 11.956], [8.996, 0.065, 7.312], [9.465, 5.677, 15.376], [4.573, 4.231, 12.341], [0.916, 9.347, 7.913], [9.793, 4.352, 14.526], [5.8, 2.557, 9.751], [6.355, 8.468, 11.571], [6.688, 1.162, 6.425], [1.377, 5.024, 11.43], [2.917, 7.122, 7.521], [7.874, 6.246, 11.93], [3.363, 10.414, 21.58], [6.22, 1.812, 20.844], [1.465, 2.545, 18.671], [6.747, 0.233, 25.737], [9.877, 6.965, 16.775], [6.403, 3.016, 18.307], [8.677, 6.009, 24.097], [8.672, 6.803, 21.701], [4.116, 2.582, 19.066], [9.941, 3.969, 23.356], [6.561, 4.575, 20.391], [5.516, 1.137, 18.631], [9.75, 7.456, 19.992], [10.11, 8.666, 18.456], [2.486, 6.516, 20.589], [2.567, 1.644, 20.134], [10.324, 2.356, 22.105], [5.274, 5.81, 24.607], [6.601, 8.453, 21.781], [5.541, 2.284, 22.764], [9.843, 5.874, 18.478], [3.587, 9.401, 24.565], [7.19, 10.36, 21.01], [10.298, 5.874, 22.764], [7.613, 7.588, 23.391], [0.432, 0.404, 17.445], [3.82, 2.333, 21.682], [5.272, 0.526, 16.718], [6.659, 4.811, 25.581], [9.468, 2.748, 18.511], [0.379, 7.51, 23.861], [5.507, 9.852, 24.547], [6.376, 6.548, 20.886], [6.178, 6.097, 22.837], [7.421, 2.676, 23.647], [1.994, 5.297, 18.671], [6.27, 5.927, 18.0], [3.297, 7.728, 22.033], [1.999, 2.472, 23.482], [0.634, 8.148, 21.308], [2.751, 0.544, 23.31], [6.072, 7.88, 24.717], [3.665, 4.872, 20.76], [7.847, 2.86, 19.823], [1.38, 3.351, 21.074], [6.392, 0.265, 22.93], [4.633, 4.096, 23.584], [9.396, 8.814, 15.343], [3.52, 6.541, 25.109], [2.871, 3.96, 22.54], [5.71, 9.85, 19.705], [0.704, 2.242, 16.716], [8.555, 9.267, 24.008], [9.899, 0.801, 23.452], [4.14, 0.446, 14.827], [8.912, 2.396, 25.686], [9.842, 0.726, 12.87], [1.848, 5.635, 23.075], [4.467, 1.287, 24.133], [0.254, 4.147, 19.374], [9.337, 3.869, 20.829], [8.189, 0.925, 24.568], [4.731, 7.086, 19.999], [10.26, 9.326, 22.717], [8.313, 4.052, 24.782], [8.734, 1.463, 21.136], [0.814, 0.79, 20.962], [8.989, 9.404, 20.866], [2.47, 7.668, 23.865], [1.466, 9.599, 23.613], [3.959, 9.055, 20.272], [5.029, 4.372, 18.995], [1.757, 9.148, 17.551], [7.62, 0.761, 19.004], [2.472, 8.074, 19.3], [8.862, 9.849, 15.45], [0.78, 4.546, 13.853], [0.039, 2.14, 11.172], [1.732, 4.216, 16.754], [9.784, 0.349, 19.25], [1.176, 7.496, 16.504], [4.343, 10.463, 16.032], [6.524, 8.682, 14.69], [6.145, 7.587, 14.805], [7.595, 7.191, 19.291], [3.666, 8.419, 12.104], [7.18, 6.789, 18.072], [2.505, 4.797, 17.575], [5.748, 6.51, 14.913], [10.194, 1.425, 12.012], [0.535, 5.829, 20.709], [3.351, 0.116, 18.988], [3.762, 4.903, 17.408], [8.366, 0.372, 15.585], [7.738, 7.323, 17.082]]}, "structure_after_r2SCAN": {"cell_angstrom": [10.5, 10.5, 31.0], "elements": "Si O O Si Si Si Si O O Si Si O Si O O O O O O Si O O Si O O O O Si O Si O Si O O O O O O Si O O O Si O Si O Si Si O Si O Si Si O O Si O O O O O O O Si O Si O O O O O O O O O O Hf O O O O O O Hf Hf O Hf Hf Hf Hf O Hf O O Hf Hf Hf O O O O O O Hf Hf O O O O O O O Hf O O Hf O O O O O Hf O Hf O O O O O O O Hf O Hf O Hf Hf O O O Hf O Hf Hf Lu O O C O O O Lu O C O C O O C C O C O O O O O", "tags": "11100111110010101000110110011010100010101011100001110010100110110111010111121121121111111211121121112122112111212211122121112212122112112111221111111111111111111111111", "positions_angstrom": [[2.494, 0.444, 14.221], [4.296, 4.456, 10.732], [1.042, 8.998, 11.651], [3.596, 3.694, 6.653], [5.059, 10.08, 8.473], [7.586, 4.71, 12.212], [1.795, 5.374, 12.953], [2.033, 9.414, 14.001], [1.696, 1.288, 15.305], [2.141, 8.44, 12.7], [6.963, 6.134, 8.24], [6.933, 4.547, 8.531], [0.091, 8.55, 10.415], [4.485, 0.013, 5.263], [6.044, 4.762, 12.741], [4.47, 0.942, 7.777], [2.566, 1.102, 12.749], [0.477, 1.61, 7.92], [4.698, 9.013, 7.325], [1.615, 8.083, 7.112], [3.342, 4.929, 13.145], [9.9, 5.476, 9.385], [4.222, 6.594, 6.606], [8.64, 4.171, 13.3], [7.777, 3.759, 10.893], [10.227, 4.294, 7.262], [6.672, 10.283, 8.64], [4.906, 9.226, 11.38], [4.613, 2.68, 12.661], [5.058, 1.201, 6.26], [9.8, 3.004, 15.394], [3.952, 9.093, 5.862], [10.212, 10.057, 9.729], [4.401, 7.62, 5.325], [2.312, 8.982, 5.903], [0.42, 6.954, 7.04], [1.73, 6.965, 13.18], [8.428, 6.353, 7.538], [4.306, 3.195, 9.685], [5.656, 6.439, 7.348], [0.996, 7.167, 9.891], [4.059, 3.789, 8.201], [3.892, 1.474, 11.889], [3.446, 1.982, 10.396], [7.205, 3.262, 9.457], [4.502, 2.638, 5.809], [7.608, 0.792, 7.741], [0.862, 3.185, 7.737], [8.03, 2.126, 8.612], [7.562, 7.536, 10.955], [3.491, 9.446, 16.411], [0.902, 5.357, 9.957], [9.959, 5.845, 7.779], [2.048, 3.235, 6.637], [9.051, 8.152, 10.788], [10.395, 0.1, 8.174], [6.916, 7.051, 9.555], [1.39, 3.783, 9.164], [3.802, 5.15, 6.005], [4.476, 9.455, 9.825], [4.933, 0.236, 11.96], [8.996, 0.065, 7.312], [9.366, 5.627, 15.372], [4.571, 4.258, 12.341], [0.916, 9.347, 7.913], [9.746, 4.341, 14.491], [5.789, 2.541, 9.728], [6.367, 8.512, 11.548], [6.688, 1.162, 6.425], [1.359, 5.024, 11.424], [2.917, 7.122, 7.521], [7.862, 6.27, 11.905], [3.135, 10.302, 21.536], [6.026, 1.707, 20.816], [1.284, 2.46, 18.622], [6.552, 0.111, 25.706], [9.692, 6.95, 16.754], [6.23, 2.914, 18.29], [8.482, 5.888, 24.066], [8.518, 6.733, 21.686], [3.939, 2.463, 19.04], [9.746, 3.847, 23.324], [6.377, 4.472, 20.361], [5.36, 1.042, 18.629], [9.584, 7.377, 19.971], [9.927, 8.597, 18.422], [2.314, 6.404, 20.554], [2.371, 1.561, 20.09], [10.141, 2.239, 22.077], [5.08, 5.688, 24.575], [6.425, 8.334, 21.743], [5.34, 2.172, 22.74], [9.69, 5.821, 18.441], [3.392, 9.279, 24.534], [7.005, 10.248, 20.991], [10.099, 5.743, 22.738], [7.419, 7.466, 23.36], [0.214, 0.332, 17.366], [3.614, 2.205, 21.663], [5.178, 0.361, 16.734], [6.464, 4.689, 25.549], [9.275, 2.682, 18.483], [0.184, 7.388, 23.83], [5.312, 9.73, 24.515], [6.156, 6.448, 20.849], [5.984, 5.983, 22.796], [7.226, 2.554, 23.616], [1.837, 5.203, 18.667], [6.068, 5.838, 18.013], [3.106, 7.623, 22.002], [1.804, 2.351, 23.45], [0.468, 8.072, 21.27], [2.556, 0.422, 23.278], [5.878, 7.758, 24.686], [3.502, 4.76, 20.739], [7.67, 2.78, 19.816], [1.196, 3.26, 21.037], [6.198, 0.143, 22.898], [4.438, 3.974, 23.552], [9.072, 8.757, 15.33], [3.326, 6.419, 25.078], [2.676, 3.844, 22.516], [5.5, 9.762, 19.704], [0.548, 2.166, 16.67], [8.361, 9.145, 23.977], [9.705, 0.679, 23.421], [4.066, 0.423, 14.842], [8.717, 2.275, 25.655], [9.778, 0.638, 12.944], [1.653, 5.514, 23.043], [4.272, 1.165, 24.102], [0.066, 4.074, 19.332], [9.158, 3.798, 20.803], [7.994, 0.803, 24.536], [4.52, 6.993, 19.966], [10.067, 9.192, 22.706], [8.118, 3.93, 24.751], [8.526, 1.381, 21.13], [0.603, 0.718, 20.877], [8.81, 9.316, 20.825], [2.276, 7.546, 23.833], [1.271, 9.478, 23.582], [3.735, 8.962, 20.225], [4.853, 4.25, 18.96], [1.584, 9.103, 17.522], [7.438, 0.66, 18.994], [2.263, 7.957, 19.252], [8.518, 9.786, 15.422], [0.743, 4.58, 13.858], [-0.114, 2.186, 11.325], [1.503, 4.161, 16.75], [9.586, 0.255, 19.201], [0.979, 7.489, 16.435], [4.23, 10.374, 16.023], [6.009, 8.511, 14.719], [5.511, 7.481, 14.948], [7.418, 7.092, 19.277], [3.676, 8.43, 12.108], [6.988, 6.695, 18.064], [2.317, 4.708, 17.556], [5.0, 6.466, 15.165], [10.083, 1.409, 12.128], [0.354, 5.744, 20.682], [3.111, 0.004, 18.947], [3.572, 4.768, 17.372], [7.989, 0.301, 15.505], [7.528, 7.221, 17.06]]}, "run_times": ["melt and quench of 2 cells with the learned potential PET-MAD, 64 runs (167 atoms): 2,391 to 5,762 s each on 4 vCPUs (AMD EPYC, Intel Xeon).", "r²SCAN relaxation, 122 runs (167 atoms): 195 to 1,183 s each on 16 vCPUs (AMD EPYC, Intel Xeon).", "HSE06 single point, 4 runs (167 atoms): 502 to 599 s each on 16 vCPUs (AMD EPYC).", "r²SCAN relaxation (167 atoms): 534 s on 16 vCPUs (AMD EPYC)."]}